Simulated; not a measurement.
{"formula": "PdPb2", "space_group": "I4/mcm", "property": "relaxed structure and ground state", "method": {"name": "MS2", "program": "VASP 6.6.1", "in_general": "The crystal is relaxed with density functional theory in VASP, a plane-wave PAW code, using MS2, a meta-GGA functional, with spin. DFT starts from a learned potential's guess (PET-MAD or PET-OMat) where that lies near the starting structure, and from the starting structure too where the guess goes far. A few collinear magnetic orders are tried wherever a moment survives, and the relaxation keeps the starting symmetry unless such an order lowers it. All this is at 0 K, for perfectly ordered crystals, without zero-point energy, spin–orbit coupling, a Hubbard U or long-range dispersion forces. VASP gives the energies, forces and stresses, and our own optimiser moves the atoms and the cell, with the stress corrected for the finite cutoff. In our tests, runs on one structure settled in states up to 0.17 eV per atom apart, and volumes were up to 8% too small."}, "structure": {"cell": {"a": 6.872, "c": 5.776}, "sites": [["Pd", "4a", 0, 0, 0.25], ["Pb", "8h", 0.1626, 0.6626, 0]], "relaxed_in": "MS2", "starting_structure": "a measured one from the Crystallography Open Database", "before_relaxation": {"space_group": "I4/mcm", "cell": {"a": 6.865, "c": 5.844}, "sites": [["Pd", "4a", 0, 0, 0.25], ["Pb", "8h", 0.1636, 0.6636, 0]]}}, "values": {"volume_Å3_per_atom": 22.73, "density_g_per_cm3": 12.68, "formation_energy_eV_per_atom": -0.215, "band_gap_eV": 0.0, "magnetic_order": "none"}, "measured": ["Measured at an unlisted temperature: a = 6.865 Å and c = 5.844 Å (Havinga et al., Journal of the Less-Common Metals 27, 169, 1972; COD 1524520). The relaxed volume is 1.0% smaller. In the measured cell, the relaxed fractional coordinates put every atom within 0.01 Å of its measured place."], "notes_on_the_results": {"notes": ["Relaxed PdPb₂: space group I4/mcm, 6 atoms in the primitive cell, 22.73 Å³ per atom, 12.68 g/cm³", "Neighbours: Pd has 2 Pd at 2.89 Å and 8 Pb at 2.95 Å. Pb has 4 Pd at 2.95 Å and 11 Pb at 3.16 to 3.65 Å.", "Formation energy: −0.215 eV per atom, from fcc Pd (space group Fm-3m, ferromagnetic in MS2, unlike the real metal) and fcc Pb (space group Fm-3m).", "Magnetism: no moments. No lower state came from starting with parallel spins.", "Band gap (MS2): none, so it is a metal. The density of states at the Fermi level, averaged over about 0.1 eV, is 0.47 per eV per atom."]}, "run_times": {"this_calculation": ["VASP, MS2 single point, 4 runs (6 atoms): from 1.9 min (32 k-points, spin-polarised, light settings) to 8.9 min (7×7×7 k-mesh) on 4 vCPUs, summing to 20 min.", "The learned potential PET-OMat, finite-difference Hessian to precondition DFT's relaxation, 2 runs (6 atoms): 11 to 14 s each on 4 vCPUs.", "VASP, MS2 relaxation, 2 runs (6 atoms): 7.2 min (7×7×7 k-mesh, 3 steps) and 7.8 min (144 k-points, 4 steps) on 16 vCPUs (AMD EPYC).", "VASP, MS2 single point with band energies (6 atoms, 7×7×7 k-mesh, bands at 84 k-points): 4.1 min on 16 vCPUs (Intel Xeon).", "Together these used 6.5 vCPU-hours."]}}